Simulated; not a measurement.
{"what": "Modifying a surface, as before an etch: added HBr, on a rearranged form of bare monoclinic HfO₂(001)", "coverage": "1 HBr molecule in the cell, which is 0.9 per nm², or 1/4 for each (1×1) cell of the unreconstructed face", "series": "The coverage changes, through 1, 3, 6, 9 and 12 in the cell.", "method": "Plane-wave PAW DFT in our DFT code, with a smooth cutoff centred on 570 eV, a Γ-centred 2×2 mesh, a dipole correction, and Gaussian smearing of 0.02 eV, extrapolated to zero. Slabs and gases were relaxed in r²SCAN+rVV10. RPBE, rev-vdW-DF2 and HSE06 are single points on the r²SCAN+rVV10 structures and lattice, and of those only rev-vdW-DF2 has dispersion. The cell keeps the untreated lattice, so a modified layer can be strained. Energies have no zero-point, thermal or spin–orbit terms, and none is a barrier. Each slab's energy had a search for lower electronic states, spin-polarised ones included (a lighter one in HSE06). Each gas is the lowest of a few shapes, in each functional's own lowest spin, which needn't be the measured ground state.", "starting_surface": "Hf₃₂O₆₄, over 105.5 Å². The slab was cut from the bulk crystal, with 4 trilayers, of which the lowest is held. Its back is bare and relaxed. All that, and any count in its name, describes the surface as it was first made. A further search with nothing added, on learned potentials and then in DFT, found a rearranged form, which is the start here. Its energy against the first, in eV a cell, is -0.35 in r²SCAN+rVV10, -0.07 in RPBE and -0.15 in rev-vdW-DF2. Back bonds broken: 2 Hf–O. New ones: 2 Hf–O. A real surface needn't have this form.", "search": "Basin hopping with short anneals, on the learned potentials PET-MAD-XS and PET-MAD-S (1.6), which have no spin, tried 4,742 structures, with the added atoms on the surface, in its bonds and beneath it. The lowest from a search that began on the surface as it was first made was a start and a candidate too. The lowest structures on like materials and with other added elements were also tried here, first on a learned potential. The surface's own atoms could move, but none was added or lost. A structure didn't count if a molecule had come off (but for a hydride that hydrogen bonds hold), if two like added atoms had bonded, if one lay among the held atoms, or if it stood over 6 Å above the starting top. DFT calculated 17 of them and relaxed 11, with PET-MAD-S choosing the optimiser's steps. The lowest in this cell needn't be the real surface's form, nor one that it can reach.", "known_errors": "This surface's values haven't been checked against measurements. On elemental metals, r²SCAN+rVV10 overbound 14 measured adatoms by a mean 12% of their bonds (0.41 eV), and RPBE erred by 5%. Against nine measured enthalpies of reactions among main-group gases, the bare electronic energies were off by a mean 2% (0.16 eV) in r²SCAN+rVV10, 8% in RPBE, 5% in rev-vdW-DF2 and 2% in HSE06. Against four of tungsten's fluorides, which also lack spin–orbit coupling, r²SCAN+rVV10 overbound by a mean 7% (0.9 eV). Removal energies haven't been checked against measurements, and aren't etch rates. They can jump by several eV between coverages, with how well the hole heals. Of about 1,600 whose remaining atoms another calculation also reached, a fifth were over 10% lower with the rest in its lowest known form. RPBE's removal energies can be far below the others'. In one test each on Si, TiN and HfO₂, relaxing the slabs in RPBE at its own volume raised them by 1, 5 and 19% (up to 0.65 eV), which closed under a fifth of that difference. A second search, twice as hard and from another seed, ended over 0.05 eV a cell above or below the first in 3 of 78 plain overlayers, and in 33 of 76 rebuilt layers. Those 33 differed by a median 3% of the mean reaction energy (0.04 eV), and four by over 10%. On the same structures and one k-point, VASP differed from our DFT code by a mean 0.7% in both 173 reaction energies (0.01 eV) and 100 removal energies (0.03 eV).", "lowest_structure_in_r²SCAN+rVV10": "The added atoms lie on the surface, and break none of its back bonds. Still whole: 0 of the 1 HBr.", "reaction_energies_eV (negative is downhill)": [{"reaction": "HBr(g) → HBr(surface, split or whole)", "mean_from_the_starting_surface": {"r²SCAN+rVV10": -2.96, "RPBE": -1.92, "rev-vdW-DF2": -2.63, "HSE06": -2.51}, "methods_on_its_sign": "they agree"}], "the_modified_layer": {"about": "All in r²SCAN+rVV10, as means over each group. For the surface's own atoms, two numbers are the values before and after the modification. Bonds are judged by distance. A back bond joins two of the starting surface's atoms, other than H and terminal groups, and counts as broken once it's 25% longer or another atom has gone into it. ICOHP (more negative for a stronger covalent bond, and not a bond energy) and the bond order ICOBI come from our DFT code's own, still provisional projection, and compare only between bonds of the same elements. Bader's charges are left out where their basins are in doubt. Löwdin's depend on the projection, and show only trends.", "added_atoms": [{"atoms": "1 Br, bonded to 2 Hf", "height_over_those_Å": 1.5, "Bader_charge_e": -0.68, "Löwdin_charge_e": -0.3, "Br–Hf": {"length_Å": 2.787, "range_Å": [2.71, 2.87], "ICOHP_eV": -2.98, "ICOBI": 0.48}}, {"atoms": "1 H, bonded to 1 O", "height_over_those_Å": 0.94, "Bader_charge_e": 0.61, "Löwdin_charge_e": 0.43, "H–O": {"length_Å": 0.962, "ICOHP_eV": -9.25, "ICOBI": 0.79}}], "lowest_and_highest_added_atom_over_the_starting_top_Å": [0.45, 1.08], "mean_distance_to_the_nearest_like_added_atom_Å": {"Br": 10.18, "H": 10.18}, "the_surface's_atoms": [{"atoms": "2 Hf, bonded to 1 Br of the added atoms", "rise_Å": 0.07, "Bader_charge_e": [2.66, 2.66], "change_of_Löwdin_charge_e": -0.06, "back_bonds_an_atom": {"before": 5.5, "kept": 5.5}, "kept_back_bonds": {"to": "O", "length_Å": [2.083, 2.123], "ICOHP_eV": [-5.24, -4.75], "ICOBI": [0.662, 0.596]}}, {"atoms": "1 O, bonded to 1 H of the added atoms", "rise_Å": 0.33, "Bader_charge_e": [-1.29, -1.3], "change_of_Löwdin_charge_e": -0.02, "back_bonds_an_atom": {"before": 2.0, "kept": 2.0}, "kept_back_bonds": {"to": "Hf", "length_Å": [1.98, 2.169], "ICOHP_eV": [-6.89, -4.33], "ICOBI": [0.909, 0.51]}}], "broken_back_bonds_in_the_cell": 0}, "levels_eV": {"about": "The edges are the highest filled and lowest empty levels on the mesh, from the vacuum over the top face. The whole slab's are often states of its untreated back, so the upper half's take only levels with a third or more of their weight above about the starting slab's middle, and can jump by 1 eV or more as a level crosses that share. They are a thin slab's, which may be surface states, and aren't the bulk's ionisation energy or electron affinity.", "edges": {"r²SCAN+rVV10": {"before": {"whole_slab": [-7.71, -3.46], "upper_half": [-8.09, -3.24]}, "after": {"whole_slab": [-7.43, -3.18], "upper_half": [-7.74, -2.89]}}, "HSE06": {"before": {"whole_slab": [-8.45, -3.1], "upper_half": [-8.83, -2.92]}, "after": {"whole_slab": [-8.17, -2.82], "upper_half": [-8.33, -2.49]}}}, "rise_of_the_vacuum_level_over_the_held_atoms'_potential": {"r²SCAN+rVV10": -0.28, "RPBE": -0.26, "rev-vdW-DF2": -0.29, "HSE06": -0.28}}, "other_structures": {"others_that_r²SCAN+rVV10_relaxed_to_within_0.01_to_0.2_eV_a_cell": 3}, "structure": {"about": "Relaxed in r²SCAN+rVV10, in Cartesian Å, and without its 56 deepest atoms.", "cell": [[10.179, 0.0, 0.0], [0.0, 10.368, 0.0], [0.0, 0.0, 29.0]], "added": ["H 8.09 9.07 13.11", "Br 5.23 9.24 12.48"], "others": ["O 8.28 9.10 12.17", "O 2.60 1.89 12.04", "O 7.61 1.68 11.97", "O 7.83 6.37 11.93", "O 2.84 6.52 11.91", "O 0.35 4.21 11.78", "O 5.42 4.16 11.77", "O 1.85 9.52 11.73", "Hf 3.37 0.33 11.16", "Hf 8.71 0.43 11.02", "Hf 4.09 5.40 10.95", "Hf 9.15 5.36 10.95", "Hf 1.47 2.93 10.82", "Hf 6.46 2.84 10.81", "Hf 7.06 7.81 10.79", "Hf 1.91 7.85 10.71", "O 0.00 1.59 10.40", "O 0.15 6.86 10.37", "O 4.99 1.55 10.37", "O 5.36 6.76 10.31", "O 8.14 3.92 9.87", "O 3.07 3.95 9.85", "O 8.37 9.15 9.72", "O 3.34 9.09 9.67", "O 2.63 1.27 9.40", "O 7.80 1.28 9.36", "O 7.98 6.50 9.33", "O 2.95 6.47 9.29", "O 6.02 8.80 9.04", "O 0.90 8.80 8.97", "O 0.68 3.72 8.97", "O 5.77 3.66 8.96", "Hf 4.26 2.31 8.52", "Hf 9.38 2.38 8.48", "Hf 4.45 7.67 8.47", "Hf 9.50 7.65 8.45", "Hf 7.12 4.96 8.11", "Hf 2.08 4.97 8.09", "Hf 7.16 10.12 8.07", "Hf 2.09 10.11 8.07"]}, "run_times": ["r²SCAN+rVV10 relaxation of the starting surface in our DFT code, with other functionals' single points, 2 runs (96 atoms): 621 to 896 s each on 16 vCPUs (AMD EPYC).", "r²SCAN+rVV10 relaxations of a gas in our DFT code, with other functionals' single points (2 atoms): 320 s on 8 vCPUs (AMD EPYC).", "relaxations with the treatment undone, on the learned potential PET-MAD-S (1.6): 49 s on 16 vCPUs (AMD EPYC 9755).", "HSE06 single points in our DFT code, from r²SCAN+rVV10's states, 2 runs (96 to 98 atoms): 2,019 to 2,536 s each on 32 vCPUs (AMD EPYC 9755, Intel Xeon).", "basin hopping on the learned potentials PET-MAD-XS and PET-MAD-S (1.6), 2 runs (98 atoms): 853 to 1,303 s each on 16 vCPUs (AMD EPYC, Intel Xeon).", "r²SCAN+rVV10 relaxations of a coverage's candidates in our DFT code, with other functionals' single points (98 atoms): 5,216 s on 16 vCPUs (AMD EPYC 9755).", "relaxations with a learned potential, and not DFT, 2 runs (98 atoms): 2 to 3 s each on one shared H100.", "a look for atoms to remove, on the learned potential PET-MAD-S (1.6): 2 s on 16 vCPUs (Intel Xeon)."]}